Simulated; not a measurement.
{"material": "amorphous SiO₂/largely crystalline HfO₂ with an oxide layer of 75% Pb and 25% Sc", "family": "dipole layers between amorphous silica and largely crystalline hafnia", "design": {"dopant": "Sc", "codopant": "Pb", "share": 75}, "added_cations_1e14_per_cm2": {"Pb": 5.44, "Sc": 1.81}, "method": "Learned potentials made this structure. NEP89 quenched the two films, and PET-MAD relaxed them, and then, with every mass set to 25 u, melted the middle of the stack at 5000 K, held it at 3200 K for 4.5 ps, cooled it to 1400 K in 9 ps and then to 100 K, and relaxed it. r²SCAN at 500 eV (PAW, Γ point, dipole correction) then relaxed it for up to 12 steps, towards 0.12 eV/Å. Atoms tagged 0 stayed where the potentials put them, and those tagged 2 moved as one body. The undoped stacks' and crystalline oxides' values were calculated beforehand in the DFT code, with the same PAW files. A threshold shift is the vacuum step of a blank, which is the same stack with a layer of HfO₂, less this stack's.", "check_against_measurements": "This method missed its check: for six elements, differences between mean shifts were 0.32 V off, where 0.25 was allowed and predicting no change gives 0.44. That supports a large change's direction, and not its size. The other quantities are unchecked. No measured shift was compared for Pb. Measured with Sc alone, in other stacks: −0.05 V for a whole film of its oxide, with fixed charge taken out (Adachi et al., ECS Transactions 11(4), 157, 2007).", "limits": "There is no silicon channel, gate metal or fixed charge, and the layer was put at the interface by hand. The potentials have no explicit long-range electrostatics. PET-MAD's energies favour large dipoles more than r²SCAN's do, so it probably exaggerates differences between layers. The slab's free faces can set its gap. The melt's height is fixed by an assumed volume for each oxide, which the added thickness mostly repeats.", "note": "This is one small glass. Its step scatters from glass to glass by 0.6 to 1.2 V, depending on the layer, so only the mean of many is a prediction. A state's shares are as the DFT code divides it among the atoms, and another division would give other shares.", "zero_of_the_shifts": "The blank only adds HfO₂ to HfO₂, which should shift nothing, yet its vacuum step lies 0.26 ± 0.05 V from that of the stack with no layer, for an unknown cause. So the zero of these shifts is unsure by about that much, and those from the blank were mostly more negative than the measured ones.", "threshold_shift_of_all_cells_V": {"mean": -0.781, "standard_error": 0.069, "cells": 127, "mean_from_the_stack_with_no_layer": -0.507}, "r2SCAN": {"vacuum_step_hafnia_less_silica_eV": -1.346, "slab_gap_eV": 3.843, "highest_filled_state_shares": {"Si": 0.0, "O": 0.75, "Hf": 0.05, "Pb": 0.2, "Sc": 0.0}, "lowest_empty_state_shares": {"Si": 0.01, "O": 0.39, "Hf": 0.05, "Pb": 0.53, "Sc": 0.02}, "threshold_shift_V": -0.506, "largest_force_left_eV_per_angstrom": 0.085, "dopants": {"Pb": {"effective_coordination_number": 4.25, "oxygen_bond_angstrom": 2.402, "share_of_its_oxygens_on_Si": 0.32, "share_of_its_oxygens_on_Hf": 0.71}, "Sc": {"effective_coordination_number": 4.33, "oxygen_bond_angstrom": 2.03, "share_of_its_oxygens_on_Si": 0.67, "share_of_its_oxygens_on_Hf": 0.44}}, "Si_O_Si_bridges": 41, "oxygens_on_one_Si": 14, "O_O_bonds": 0}, "structure_from_the_learned_potentials": {"cell_angstrom": [10.5, 10.5, 29.0], "elements": "Si Si Si O O O O O Si O O O O O O O O O Si O Si O O O Si O O O O O Si O Si O O Si Si O Si Si Si O O O Si O O O Si O O Si O Si Si O O O O O O O O Si O O O Si Si O Si Si Hf O O Hf Hf O Hf O O O O O O Hf O Hf O Hf Hf O O Hf Hf O O O O Hf O O Hf O O O O Hf Hf Hf O Hf O O O O O Hf O O O O O Hf O Hf Hf O Hf O O O Hf O Hf O O O O O Hf O O O Pb Sc O O Pb O O O O Pb Pb Pb Pb O O Sc O", "tags": "10100011001001011011010010101011010110001111011001101101000110010101100012212221222112122222121212221112112111221111212111212122111122222121112111111111111111111", "positions_angstrom": [[4.138, 8.935, 10.756], [5.356, 6.507, 5.682], [5.293, 2.264, 8.898], [4.18, 5.397, 5.521], [1.628, 4.806, 5.449], [1.114, 8.47, 7.616], [5.117, 3.899, 9.094], [7.446, 0.412, 11.058], [8.049, 5.33, 5.894], [6.78, 2.412, 8.347], [9.86, 3.738, 15.026], [6.089, 2.103, 5.83], [2.906, 4.525, 7.745], [2.944, 3.31, 10.348], [0.042, 10.028, 5.817], [6.788, 5.458, 10.634], [2.918, 7.828, 10.974], [6.75, 5.894, 5.089], [2.165, 4.173, 9.193], [4.812, 9.343, 12.162], [1.043, 8.726, 6.024], [5.232, 8.311, 9.678], [2.514, 9.02, 5.465], [9.442, 9.755, 8.15], [0.32, 1.93, 9.249], [4.476, 9.098, 7.368], [3.243, 10.106, 10.089], [7.927, 3.803, 6.402], [6.667, 8.083, 15.606], [8.487, 1.21, 6.599], [8.188, 4.613, 10.777], [1.312, 1.23, 10.296], [0.017, 8.71, 8.774], [8.868, 5.057, 12.163], [3.513, 2.834, 5.808], [6.451, 9.74, 15.342], [8.421, 1.661, 11.14], [0.571, 7.324, 5.363], [4.574, 1.642, 6.181], [4.758, 7.742, 8.202], [5.357, 4.73, 10.458], [7.649, 3.103, 10.988], [4.954, 1.648, 10.34], [7.106, 0.001, 16.656], [0.358, 5.767, 5.802], [0.755, 3.452, 9.05], [0.66, 9.228, 10.148], [5.62, 6.753, 7.265], [9.351, 6.058, 8.328], [5.03, 3.819, 11.775], [8.999, 4.917, 9.421], [4.083, 9.208, 5.787], [4.313, 5.912, 10.482], [6.549, 4.032, 16.336], [9.804, 0.37, 7.021], [9.675, 7.391, 9.159], [4.896, 7.964, 5.063], [0.142, 5.61, 7.423], [4.504, 1.344, 7.786], [9.243, 1.713, 12.55], [1.77, 5.603, 9.903], [0.369, 1.413, 7.726], [4.37, 0.25, 5.364], [2.996, 6.622, 9.919], [9.456, 5.36, 5.067], [5.623, 5.287, 15.789], [3.315, 7.041, 8.368], [1.76, 10.261, 10.758], [4.041, 2.57, 11.348], [8.207, 6.273, 7.214], [3.06, 4.377, 6.122], [7.349, 2.369, 6.811], [9.349, 0.188, 17.266], [9.863, 5.218, 23.881], [6.366, 8.025, 23.936], [6.051, 0.98, 18.176], [1.116, 9.176, 23.505], [9.865, 10.468, 23.882], [8.113, 3.925, 23.51], [9.726, 1.037, 15.527], [1.115, 7.706, 22.115], [1.113, 5.182, 21.923], [2.863, 5.218, 23.877], [3.462, 3.681, 19.286], [3.955, 0.971, 17.697], [2.865, 1.342, 22.407], [1.882, 10.082, 12.356], [8.116, 9.175, 23.51], [6.361, 2.775, 23.937], [6.364, 1.339, 22.412], [1.114, 3.926, 23.505], [8.112, 2.454, 22.123], [6.671, 4.201, 19.796], [2.865, 6.592, 22.407], [7.993, 5.634, 19.312], [4.623, 10.431, 21.924], [9.576, 9.509, 19.131], [2.865, 8.028, 23.932], [4.62, 5.182, 21.925], [4.615, 3.926, 23.507], [2.399, 1.218, 20.138], [7.803, 4.826, 17.138], [0.877, 10.375, 19.725], [8.115, 7.705, 22.121], [6.629, 9.74, 19.346], [7.132, 3.444, 14.901], [8.114, 5.179, 21.927], [2.507, 2.206, 18.416], [5.01, 7.132, 16.596], [9.953, 4.103, 17.005], [4.617, 7.706, 22.119], [9.862, 1.34, 22.41], [10.204, 6.019, 16.969], [4.896, 8.936, 17.568], [4.912, 6.149, 18.254], [8.194, 1.656, 18.124], [8.114, 10.43, 21.927], [3.15, 9.577, 16.754], [6.364, 5.216, 23.884], [9.346, 4.081, 19.114], [3.159, 6.441, 20.32], [2.193, 10.299, 15.092], [1.113, 10.431, 21.923], [8.216, 2.548, 19.9], [9.868, 8.027, 23.933], [7.994, 8.565, 19.964], [4.618, 9.176, 23.508], [1.112, 2.455, 22.116], [8.683, 7.228, 16.36], [3.234, 7.686, 16.041], [6.555, 6.846, 20.346], [0.676, 0.916, 17.999], [6.366, 6.589, 22.411], [4.615, 2.456, 22.117], [9.864, 6.591, 22.408], [6.365, 10.466, 23.886], [2.866, 10.468, 23.875], [7.859, 7.389, 18.22], [2.862, 2.778, 23.931], [7.305, 10.278, 14.074], [4.742, 5.03, 19.825], [9.835, 1.403, 20.366], [9.865, 2.777, 23.934], [9.5, 6.73, 20.254], [1.208, 5.671, 19.455], [8.658, 2.188, 14.349], [3.6, 1.771, 12.64], [8.682, 6.45, 14.523], [10.461, 5.434, 13.649], [5.927, 2.848, 17.231], [4.847, 10.042, 15.142], [1.252, 3.542, 17.55], [9.355, 1.715, 9.818], [6.802, 5.493, 13.595], [7.193, 9.126, 12.134], [4.32, 8.724, 19.816], [0.212, 9.871, 14.129], [9.624, 8.921, 16.286], [2.143, 9.266, 18.558], [3.554, 0.018, 13.508], [6.415, 1.619, 20.117]]}, "structure_after_r2SCAN": {"cell_angstrom": [10.5, 10.5, 29.0], "elements": "Si Si Si O O O O O Si O O O O O O O O O Si O Si O O O Si O O O O O Si O Si O O Si Si O Si Si Si O O O Si O O O Si O O Si O Si Si O O O O O O O O Si O O O Si Si O Si Si Hf O O Hf Hf O Hf O O O O O O Hf O Hf O Hf Hf O O Hf Hf O O O O Hf O O Hf O O O O Hf Hf Hf O Hf O O O O O Hf O O O O O Hf O Hf Hf O Hf O O O Hf O Hf O O O O O Hf O O O Pb Sc O O Pb O O O O Pb Pb Pb Pb O O Sc O", "tags": "10100011001001011011010010101011010110001111011001101101000110010101100012212221222112122222121212221112112111221111212111212122111122222121112111111111111111111", "positions_angstrom": [[4.111, 8.993, 10.716], [5.356, 6.507, 5.682], [5.287, 2.275, 8.893], [4.18, 5.397, 5.521], [1.628, 4.806, 5.449], [1.114, 8.47, 7.616], [5.116, 3.915, 9.062], [7.41, 0.477, 10.956], [8.049, 5.33, 5.894], [6.78, 2.412, 8.347], [9.748, 4.015, 14.901], [6.089, 2.103, 5.83], [2.906, 4.525, 7.745], [2.919, 3.377, 10.335], [0.042, 10.028, 5.817], [6.778, 5.514, 10.556], [2.918, 7.866, 10.964], [6.75, 5.894, 5.089], [2.138, 4.217, 9.175], [4.764, 9.466, 12.109], [1.043, 8.726, 6.024], [5.221, 8.341, 9.671], [2.514, 9.02, 5.465], [9.442, 9.755, 8.15], [0.295, 1.977, 9.224], [4.476, 9.098, 7.368], [3.199, 10.129, 10.012], [7.927, 3.803, 6.402], [6.584, 8.363, 15.465], [8.487, 1.21, 6.599], [8.162, 4.658, 10.752], [1.271, 1.274, 10.282], [0.017, 8.71, 8.774], [8.805, 5.115, 12.148], [3.513, 2.834, 5.808], [6.38, 10.018, 15.219], [8.389, 1.716, 11.075], [0.571, 7.324, 5.363], [4.574, 1.642, 6.181], [4.758, 7.742, 8.202], [5.353, 4.765, 10.413], [7.614, 3.155, 10.967], [4.911, 1.689, 10.34], [7.017, 0.277, 16.534], [0.358, 5.767, 5.802], [0.737, 3.492, 9.02], [0.642, 9.249, 10.141], [5.62, 6.753, 7.265], [9.351, 6.058, 8.328], [5.041, 3.869, 11.74], [9.004, 4.914, 9.41], [4.083, 9.208, 5.787], [4.3, 5.935, 10.476], [6.423, 4.314, 16.182], [9.804, 0.37, 7.021], [9.68, 7.389, 9.162], [4.896, 7.964, 5.063], [0.142, 5.61, 7.423], [4.504, 1.344, 7.786], [9.232, 1.766, 12.474], [1.749, 5.646, 9.888], [0.369, 1.413, 7.726], [4.37, 0.25, 5.364], [2.986, 6.65, 9.92], [9.456, 5.36, 5.067], [5.524, 5.584, 15.632], [3.315, 7.041, 8.368], [1.737, 10.304, 10.71], [4.015, 2.65, 11.327], [8.207, 6.273, 7.214], [3.06, 4.377, 6.122], [7.349, 2.369, 6.811], [9.213, 0.495, 17.138], [9.708, 5.525, 23.722], [6.211, 8.332, 23.777], [5.92, 1.273, 18.027], [0.961, 9.483, 23.346], [9.71, 10.774, 23.723], [7.959, 4.232, 23.35], [9.587, 1.37, 15.422], [0.96, 8.013, 21.955], [0.958, 5.488, 21.764], [2.708, 5.525, 23.717], [3.306, 3.995, 19.127], [3.826, 1.246, 17.564], [2.71, 1.649, 22.247], [1.857, 10.13, 12.3], [7.962, 9.482, 23.35], [6.207, 3.082, 23.778], [6.209, 1.646, 22.252], [0.959, 4.233, 23.345], [7.957, 2.761, 21.964], [6.507, 4.515, 19.641], [2.71, 6.899, 22.247], [7.83, 5.938, 19.158], [4.468, 10.738, 21.765], [9.451, 9.816, 18.986], [2.711, 8.335, 23.773], [4.465, 5.489, 21.766], [4.46, 4.232, 23.348], [2.258, 1.538, 19.984], [7.673, 5.093, 16.993], [0.741, 10.689, 19.582], [7.96, 8.012, 21.961], [6.521, 10.046, 19.192], [7.019, 3.714, 14.759], [7.959, 5.485, 21.767], [2.379, 2.504, 18.258], [4.897, 7.425, 16.44], [9.812, 4.389, 16.867], [4.462, 8.013, 21.959], [9.707, 1.646, 22.25], [10.081, 6.303, 16.804], [4.788, 9.22, 17.424], [4.791, 6.45, 18.097], [8.059, 1.978, 17.973], [7.959, 10.736, 21.768], [3.017, 9.852, 16.661], [6.209, 5.523, 23.724], [9.198, 4.399, 18.985], [3.012, 6.75, 20.156], [2.083, 10.578, 15.007], [0.958, 10.738, 21.763], [8.066, 2.86, 19.747], [9.713, 8.334, 23.773], [7.875, 8.866, 19.813], [4.463, 9.483, 23.348], [0.957, 2.762, 21.956], [8.59, 7.547, 16.203], [3.122, 7.976, 15.902], [6.404, 7.171, 20.187], [0.554, 1.215, 17.852], [6.211, 6.896, 22.251], [4.46, 2.763, 21.958], [9.709, 6.897, 22.249], [6.21, 10.773, 23.726], [2.711, 10.775, 23.716], [7.741, 7.685, 18.054], [2.708, 3.085, 23.771], [7.241, 10.544, 13.956], [4.582, 5.333, 19.664], [9.686, 1.717, 20.208], [9.71, 3.084, 23.775], [9.346, 7.037, 20.103], [1.036, 5.993, 19.286], [8.557, 2.483, 14.187], [3.504, 1.911, 12.622], [8.605, 6.756, 14.372], [10.407, 5.697, 13.562], [5.779, 3.136, 17.067], [4.786, 10.313, 15.026], [1.1, 3.847, 17.426], [9.317, 1.789, 9.755], [6.726, 5.754, 13.468], [7.136, 9.248, 12.109], [4.212, 9.001, 19.667], [0.074, 10.218, 14.003], [9.535, 9.229, 16.137], [2.006, 9.547, 18.445], [3.476, 0.154, 13.449], [6.263, 1.93, 19.954]]}, "run_times": ["melt and quench of 2 cells with the learned potential PET-MAD, 64 runs (161 atoms): 2,574 to 8,389 s each on 4 vCPUs (AMD EPYC, Intel Xeon).", "r²SCAN relaxation, 128 runs (161 atoms): 114 to 1,259 s each on 16 vCPUs (AMD EPYC, Intel Xeon).", "HSE06 single point, 4 runs (161 atoms): 429 to 962 s each on 16 vCPUs (AMD EPYC, Intel Xeon)."]}